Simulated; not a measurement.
{"formula": "YAu2GaAl", "space_group": "P4/nmm", "property": "relaxed structure and formation energy", "method": {"name": "r²SCAN", "program": "our DFT code", "known_error": "On alloys and other crystals with few anions or none in our tests, it missed measured formation enthalpies by 0.05 eV per atom and volumes by 1.5% on average. Its competing phases and elements may have used any of our builds. Put on one zero, their energies agreed within 0.13 meV per atom in nine of ten, but about one magnetic run in fifty ended in another state."}, "notes": ["A learned potential took the relaxation's first steps, and DFT finished it. No distortion of lower symmetry was looked for, except any that an order of spins or orbitals brings, so the crystal may be unstable against one.", "The values with spin–orbit coupling rest on a further run, with no atom moved. All the others leave it out. In our tests on six compounds, our DFT code and VASP differed by 0.01 eV per atom on average in the coupling's effect on the formation energy.", "The hull is built from a list of measured and predicted phases of these elements, in the same method. Most of those were relaxed by a learned potential and then loosely by DFT, which in a few left the potential's cell as it was.", "In our tests the cohesive energies of 22 transition metals missed by 0.4 eV per atom on average, and a compound carries its elements' errors in proportion.", "The states at the Fermi level are averaged over about 0.1 eV.", "A label such as Au1 counts that element's sites, in the structure's order.", "The formation energy is relative to hcp Y (ferromagnetic in r²SCAN, unlike the real metal; the moments lower that metal by about 40 meV per Y atom), fcc Au, α-Ga and fcc Al.", "Our list of phases has no other structure of this formula, so none was compared."], "values": {"formation_energy_eV_per_atom": -0.738, "energy_above_hull_meV_per_atom": 0, "cohesive_energy_eV_per_atom": 4.22, "band_gap_eV": 0.0, "states_at_fermi_level_per_eV_per_atom": 0.42, "unenhanced_sommerfeld_coefficient_mJ_per_K2_per_mol_of_atoms": 0.98, "density_g_per_cm3": 9.86, "volume_Å3_per_atom": 19.51, "magnetic_order": "none", "formation_energy_with_spin_orbit_eV_per_atom": -0.768, "band_gap_with_spin_orbit_eV": 0.0, "states_at_fermi_level_with_spin_orbit_per_eV_per_atom": 0.41, "dimensions_of_bonding": 3, "is_polar": false, "nearest_neighbours_Å": {"Au–Ga": 2.47, "Au–Al": 2.56, "Y–Ga": 3.24}, "neighbours": {"Y": "4 Ga at 3.24 Å, 8 Au (4 at 3.30 and 4 at 3.37 Å) and 4 Al at 3.47 Å", "Au1": "4 Ga at 2.59 Å, 4 Au at 3.03 Å and 4 Y at 3.37 Å [distorted cuboctahedron]", "Au2": "1 Ga at 2.47 Å, 4 Al at 2.56 Å and 4 Y at 3.30 Å", "Ga": "5 Au (1 at 2.47 and 4 at 2.59 Å) and 4 Y at 3.24 Å", "Al": "4 Au at 2.56 Å, 4 Al at 3.03 Å and 4 Y at 3.47 Å [distorted cuboctahedron]"}, "lowest_mixture_of_other_formulas": [{"formula": "Y2Au4Ga3Al", "space_group": "P-4m2", "share_of_atoms": 0.364, "formation_energy_eV_per_atom": -0.701, "structure_is_from": "Alexandria"}, {"formula": "YAuGa", "space_group": "Imm2", "share_of_atoms": 0.273, "formation_energy_eV_per_atom": -0.921, "structure_is_by_analogy": true}, {"formula": "Y2Au6Al3", "space_group": "R-3c", "share_of_atoms": 0.2, "formation_energy_eV_per_atom": -0.73, "structure_is_by_analogy": true}, {"formula": "AuAl2", "space_group": "Fm-3m", "share_of_atoms": 0.164, "formation_energy_eV_per_atom": -0.483, "structure_is_from": "the Materials Project"}], "energy_above_that_mixture_meV_per_atom": -7}, "structure": {"origin_choice": 2, "cell": {"a": 4.278, "c": 10.66}, "sites": [["Y", "2c", 0.25, 0.25, 0.2442], ["Au", "2a", 0.75, 0.25, 0], ["Au", "2c", 0.25, 0.25, 0.6318], ["Ga", "2c", 0.25, 0.25, 0.8634], ["Al", "2b", 0.75, 0.25, 0.5]], "relaxed_in": "r²SCAN", "before_relaxation": {"source": "a calculated one from the Open Quantum Materials Database", "space_group": "P4/nmm", "origin_choice": 2, "cell": {"a": 4.293, "c": 10.83}, "sites": [["Y", "2c", 0.25, 0.25, 0.2455], ["Au", "2a", 0.75, 0.25, 0], ["Au", "2c", 0.25, 0.25, 0.6316], ["Ga", "2c", 0.25, 0.25, 0.8622], ["Al", "2b", 0.75, 0.25, 0.5]]}}, "notes_on_the_results": {"notes": ["The relaxed crystal is itself among the listed phases, one from OQMD.", "No lower state came from starting with parallel or opposed spins."]}, "run_times": {"relaxation_and_ground_state": ["The learned potential PET-MAD, first guess at the structure, which DFT may not use (10 atoms): 13 s on 4 vCPUs (AMD EPYC).", "Our DFT code, r²SCAN single point, 8 runs (10 atoms): from 7 s (192 k-points, light settings) to 15 s (192 k-points, spin-polarised, light settings) on 4 vCPUs (AMD EPYC), summing to 83 s.", "Our DFT code, r²SCAN single point, 4 runs (20 atoms, spin-polarised, light settings): from 10 s to 19 s (both of those: 98 k-points) on 16 vCPUs, summing to 63 s.", "Our DFT code, r²SCAN relaxation (10 atoms, 196 k-points, 4 steps): 13 s on 4 vCPUs (AMD EPYC).", "Our DFT code, r²SCAN relaxation (10 atoms, 432 k-points, 4 steps): 8 s on 16 vCPUs (AMD EPYC).", "Our DFT code, r²SCAN single point with band energies (10 atoms, 256 k-points, bands at 115 k-points): 9 s on 16 vCPUs (AMD EPYC).", "Our DFT code, r²SCAN single point with density of states (10 atoms, 147 k-points, 1,176-point k-mesh for the density of states): 7 s on 16 vCPUs (AMD EPYC).", "Our DFT code, r²SCAN+SOC single point with density of states (10 atoms, 147 k-points, 1,176-point k-mesh for the density of states): 23 s on 16 vCPUs (AMD EPYC).", "Together these used 37 vCPU-minutes."]}}